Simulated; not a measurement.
{"formula": "Sc3Rh4P4", "space_group": "Immm", "property": "plasma frequency and Fermi velocity", "method": {"name": "r²SCAN", "program": "The DFT code and BoltzTraP2 26.3.1", "known_error": "In our tests on 28 metals, its plasma frequencies missed the measured ones by 13% in the median and were mostly too high, most of all in the magnets Fe and FeSn, at 1.7 and 2.6 times the measured."}, "notes": ["BoltzTraP2 interpolated the bands from 221 irreducible k-points. The sums over the Fermi surface are at 300 K, without spin–orbit coupling. The plasma frequency is Drude's, unscreened. All electrons are taken to have one mean free path λ, which isn't calculated. Correlations that make electrons heavier are left out."], "values": {"plasma_frequency_eV": 3.08, "rms_fermi_velocity_1e5_m_per_s": 3.67, "resistivity_times_mean_free_path_1e-16_ohm_m2": 21.0, "lowest_plasma_frequency_eV": 1.96, "highest_plasma_frequency_eV": 3.65, "resistivity_times_mean_free_path_along_best_axis_1e-16_ohm_m2": 15.7, "resistivity_times_mean_free_path_along_worst_axis_1e-16_ohm_m2": 43.9}, "structure": {"cell": {"a": 3.818, "b": 6.771, "c": 12.711}, "sites": [["Sc", "2a", 0, 0, 0], ["Sc", "4j", 0.5, 0, 0.3801], ["Rh", "8l", 0, 0.2961, 0.3265], ["P", "4h", 0, 0.1973, 0.5], ["P", "4i", 0, 0, 0.2209]], "relaxed_in": "r²SCAN", "starting_structure": "a calculated one from the Alexandria database"}, "ground_state": {"method": "r²SCAN", "program": "dft", "energy_above_hull_meV_per_atom": 23, "magnetic_order": "none"}, "notes_on_the_results": {"notes": ["The plasma frequency is 3.65 eV along a, 3.38 along c and 1.96 along b, with a root mean square of 3.08. On their own k-mesh, these sums have 0.40 states per eV and atom at the Fermi level.", "The resistivity times λ is 15.7 × 10⁻¹⁶ Ω m² along a, 17.7 along c and 43.9 along b, with a harmonic mean of 21.0."]}, "run_times": {"this_property": ["r²SCAN single point with band energies, 3 runs (11 atoms, 300 k-points): from 10 s (bands at 93 k-points) to 17 s (bands at 320 k-points) on 16 vCPUs, summing to 39 s.", "BoltzTraP2, band interpolation and Boltzmann transport, 2 runs (11 atoms, 5 bands): 3 s (93 irreducible k-points) and 3 s (221 irreducible k-points) on 4 vCPUs (AMD EPYC).", "Together these used 11 vCPU-minutes."]}}